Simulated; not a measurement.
{"formula": "La4Ge3", "space_group": "I-43d", "property": "Seebeck coefficient against doping and temperature", "of": {"carriers": "holes"}, "method": {"name": "Boltzmann equation at a constant relaxation time, on HSE06's bands with spin–orbit coupling, as our own script fitted them to its levels and r²SCAN's", "program": "The DFT code and BoltzTraP2 26.3.1", "known_error": "In our tests on five undoped semimetals at 300 K, it had the wrong sign in two, and missed the measured coefficients by 8 to 79 μV/K, while it gave another, Fe₂VAl, a false gap of about 1 eV. In later tests with the DFT code on ScAs and WSi₂, whose bands overlap by over 1 eV, it had the right signs, and missed their small coefficients by up to 7 μV/K. In our tests on 16 doped crystals with gaps under 1 eV in r²SCAN, it missed 66 measured coefficients by 20 μV/K in the median, and nine in ten by under 70."}, "notes": ["BoltzTraP2 interpolated the bands from 126 k-points that symmetry leaves distinct, and misses further points near the edges by about 2 meV.", "Each mass is that of one parabolic band with as many holes and the same conductivity or Seebeck coefficient. Those are of the holes alone, and count the undoped crystal's own among them.", "While one sign of carrier conducts, the coefficient depends on how the relaxation time changes with energy, and not on its length. The second set of values has scattering in proportion to the density of states, which in doped crystals missed measurements by more, nearly always falling short, and sometimes had the wrong sign. Among undoped semimetals it had the measured sign in CoSi, NbP, NbAs, TaAs and ScAs, but on r²SCAN's bands not in Fe₂VAl.", "Doping only moves the Fermi level in the static crystal's bands, which is crude at 10²¹ per cm³. Phonon drag and polarons are left out, and whether the crystal can be so doped or so heated isn't calculated."], "caution": "Some of these results are doubtful; see the notes after them.", "values": {"net_doping_per_cm3": [1e+18, 1e+19, 1e+20, 1e+21], "seebeck_coefficient_microvolt_per_K": {"300 K": [-22, 6, 51, 22], "600 K": [20, 32, 82, 42], "900 K": [36, 41, 75, 59]}, "seebeck_coefficient_with_scattering_by_density_of_states_microvolt_per_K": {"300 K": [47, 40, 5, -41], "600 K": [46, 43, 17, -57], "900 K": [41, 39, 24, -52]}, "conductivity_over_relaxation_time_1e18_per_ohm_m_s": {"300 K": [4.5, 4.5, 13, 48], "600 K": [7.7, 7.9, 13, 44], "900 K": [12, 12, 15, 39]}, "undoped_seebeck_coefficient_microvolt_per_K": {"300 K": -25, "600 K": 18, "900 K": 36}, "undoped_seebeck_coefficient_with_scattering_by_density_of_states_microvolt_per_K": {"300 K": 47, "600 K": 46, "900 K": 41}, "undoped_conductivity_over_relaxation_time_1e18_per_ohm_m_s": {"300 K": 4.5, "600 K": 7.7, "900 K": 12}, "undoped_carriers_of_each_sign_per_cm3": {"300 K": 1.5e+19, "600 K": 3.8e+19, "900 K": 8.9e+19}, "fermi_level_below_the_valence_band_top_eV": {"300 K": [0.12, 0.13, 0.27, 0.57], "600 K": [0.15, 0.16, 0.25, 0.54], "900 K": [0.18, 0.19, 0.24, 0.5]}, "conductivity_mass_in_electron_masses": {"300 K": [0.16, 0.17, 0.22, 0.59], "600 K": [0.2, 0.2, 0.25, 0.64], "900 K": [0.28, 0.29, 0.32, 0.72]}, "seebeck_mass_in_electron_masses": {"300 K": [0.22, 0.24, 0.38, 0.73], "600 K": [0.33, 0.34, 0.4, 0.7], "900 K": [0.43, 0.43, 0.46, 0.69]}, "highest_power_factor_over_relaxation_time_1e10_W_per_m_K2_s": {"300 K": 3.7, "600 K": 10, "900 K": 17}, "doping_at_that_power_factor_per_cm3": {"300 K": 6e+19, "600 K": 2e+20, "900 K": 4e+20}, "seebeck_coefficient_at_that_power_factor_microvolt_per_K": {"300 K": 63, "600 K": 72, "900 K": 79}, "overlap_of_these_bands_eV": 0.14}, "structure": {"cell": {"a": 9.397}, "sites": [["La", "16c", 0.0656, 0.0656, 0.0656], ["Ge", "12a", 0.375, 0, 0.25]], "relaxed_in": "r²SCAN", "starting_structure": "a calculated one from the Open Quantum Materials Database"}, "ground_state": {"method": "r²SCAN", "program": "dft", "energy_above_hull_meV_per_atom": 0, "magnetic_order": "none"}, "notes_on_the_results": {"notes": ["The bands are r²SCAN's, corrected by a fit to HSE06's own levels at 45 k-points. Near the edges the fit misses a point that is left out of it by about 8 meV, on average.", "The bands have an overlap of 0.14 eV, against an overlap of 0.07 eV in r²SCAN with spin–orbit coupling. A narrow gap or an overlap can change much with the method, and these results with it. HSE06 was made self-consistent on a thin k-mesh, which can widen a narrow gap by about 0.05 eV. HSE06 places f bands only roughly, so these results would be unreliable if the narrow f bands of La lay near a band edge, which this calculation doesn't tell.", "Within 0.3 eV of their top, the valence bands have maxima at Γ (one valley) and at Γ (one valley, 0.23 eV lower).", "If the real crystal has a gap, even HSE06 may leave it too narrow or closed, since the structure was relaxed without one, which can move the bonds that set it.", "The undoped crystal's own electrons and holes change the coefficient by 10 μV/K or more up to 10¹⁹ per cm³ at 300 K, up to 10²⁰ at 600 K and up to 10²⁰ at 900 K, and the second set's often at heavier doping and lower temperature too. Those values, of which some even have their sign reversed, hang on the overlap, and on giving electrons and holes the same relaxation time.", "The undoped values hang on the overlap, and the coefficient above all on the assumption that electrons and holes have the same relaxation time. At 300 K the two sets disagree even in its sign, so the bands alone don't settle it.", "The highest power factor is sought among the dopings of 10¹⁷ to 10²¹ per cm³ that give the coefficient the carriers' own sign, and leave the Fermi level within 0.5 eV of the overlap. At 300, 600 and 900 K its coefficient is under 100 μV/K in size, so the carriers' own conduction of heat would leave a poor thermoelectric.", "The remaining notes are on the crystal's structure and ground state.", "The ground state's bands, in r²SCAN, touch or overlap only slightly, and that functional can close a real gap."]}, "run_times": {"this_property": ["r²SCAN+SOC single point with band energies, 8 runs (14 atoms, 5×5×5 k-mesh): from 19 s (bands at 3 k-points) to 2.2 min (bands at 53 k-points) on 16 vCPUs (AMD EPYC), summing to 7.5 min.", "Gaussian-process model of a hybrid's correction to the bands, 4 runs: 1 to 3 s each on 4 vCPUs, summing to 8 s.", "HSE06+SOC single point with band energies, 3 runs (14 atoms, 2×2×2 k-mesh, light settings): from 3.3 min (bands at 12 k-points) to 5.3 min (bands at 18 k-points) on 32 vCPUs (AMD EPYC), summing to 12 min.", "BoltzTraP2, band interpolation and Boltzmann transport (14 atoms, 28 bands, 126 irreducible k-points): 8 s on 4 vCPUs (AMD EPYC).", "BoltzTraP2, band interpolation and search for valleys (14 atoms, 28 bands, 126 irreducible k-points): 6 s on 4 vCPUs (AMD EPYC).", "Together these used 8.4 vCPU-hours."]}}